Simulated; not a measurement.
{"series": "The size of W on a site of Co in metals", "what_changes": "the host", "about": "These values are gathered from the members' own records, and the series may have further members that aren't given here. A pair of members is compared in the methods that have both. The methods disagree on it if two put it in opposite orders, each by more than any stated margin, and it's otherwise too close to tell if one is within that margin. Signs are counted likewise. A percentage is null where the mean size is within the margin. Agreement between methods doesn't show that they're right.", "quantities": [{"quantity": "the relaxation volume, in Å³", "methods_and_checks": ["Plane-wave PAW DFT, from supercells' stresses, with each method on its own lattice. On about 4×4×4 k-points the main method (PBEsol, or RPBE in Fe, Co and Ni) missed 63 measured volumes of solutes and vacancies in elemental metals by just over 25% of their mean size on average, with every clear sign right, which narrowly fails a mark that was set beforehand. It was worst in iron and for both vacancies that were checked, whose contractions came out about twice the measured ones. No compound was checked. The series' departures from straight lines depend on the k-mesh, and are unsure."], "members": [{"member": "B20 CoSi", "PBEsol": 10.6, "r²SCAN": 11.7, "RPBE": 11.1}, {"member": "fluorite-type CoSi2", "PBEsol": 10.3, "r²SCAN": 10.6, "RPBE": 10.9}], "agreement": {"margin": 0.7, "all methods": {"on_each_member's_sign": {"agree": 2, "disagree": 0}, "on_each_pair's_order": {"agree": 0, "disagree": 0, "too_close_to_tell": 1}}, "r²SCAN against PBEsol": {"on_each_member's_sign": {"agree": 2, "disagree": 0}, "on_each_pair's_order": {"agree": 0, "disagree": 0, "too_close_to_tell": 1}, "mean_difference": 0.7, "mean_absolute_difference_as_percent_of_the_mean_size": 6.7, "mean_absolute_difference_in_changes_between_members_as_percent_of_their_mean_size": null}, "RPBE against PBEsol": {"on_each_member's_sign": {"agree": 2, "disagree": 0}, "on_each_pair's_order": {"agree": 0, "disagree": 0, "too_close_to_tell": 1}, "mean_difference": 0.55, "mean_absolute_difference_as_percent_of_the_mean_size": 5.3, "mean_absolute_difference_in_changes_between_members_as_percent_of_their_mean_size": null}}}]}